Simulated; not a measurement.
{"material": "amorphous SiO₂/largely crystalline HfO₂ with an oxide layer of 75% Ca and 25% Sr", "family": "dipole layers between amorphous silica and largely crystalline hafnia", "design": {"dopant": "Sr", "codopant": "Ca", "share": 75}, "added_cations_1e14_per_cm2": {"Ca": 5.44, "Sr": 1.81}, "method": "Learned potentials made this structure. NEP89 quenched the two films, and PET-MAD relaxed them, and then, with every mass set to 25 u, melted the middle of the stack at 5000 K, held it at 3200 K for 4.5 ps, cooled it to 1400 K in 9 ps and then to 100 K, and relaxed it. r²SCAN at 500 eV (PAW, Γ point, dipole correction) then relaxed it for up to 12 steps, towards 0.12 eV/Å. Atoms tagged 0 stayed where the potentials put them, and those tagged 2 moved as one body. The undoped stacks' and crystalline oxides' values were calculated beforehand in the DFT code, with the same PAW files. A threshold shift is the vacuum step of a blank, which is the same stack with a layer of HfO₂, less this stack's.", "check_against_measurements": "This method missed its check: for six elements, differences between mean shifts were 0.32 V off, where 0.25 was allowed and predicting no change gives 0.44. That supports a large change's direction, and not its size. The other quantities are unchecked. No measured shift was compared for Ca. Measured with Sr alone, in other stacks: the most negative of five caps of unknown dose (Kirsch et al., Applied Physics Letters, 2008), whose shifts were 0.25 to 0.6 V in size (Sivasubramani et al., VLSI Symposium 2007).", "limits": "There is no silicon channel, gate metal or fixed charge, and the layer was put at the interface by hand. The potentials have no explicit long-range electrostatics. PET-MAD's energies favour large dipoles more than r²SCAN's do, so it probably exaggerates differences between layers. The slab's free faces can set its gap. The melt's height is fixed by an assumed volume for each oxide, which the added thickness mostly repeats.", "note": "This is one small glass. Its step scatters from glass to glass by 0.6 to 1.2 V, depending on the layer, so only the mean of many is a prediction. A state's shares are as the DFT code divides it among the atoms, and another division would give other shares.", "zero_of_the_shifts": "The blank only adds HfO₂ to HfO₂, which should shift nothing, yet its vacuum step lies 0.26 ± 0.05 V from that of the stack with no layer, for an unknown cause. So the zero of these shifts is unsure by about that much, and those from the blank were mostly more negative than the measured ones.", "threshold_shift_of_all_cells_V": {"mean": -0.994, "standard_error": 0.088, "cells": 128, "mean_from_the_stack_with_no_layer": -0.729}, "r2SCAN": {"vacuum_step_hafnia_less_silica_eV": -1.488, "slab_gap_eV": 4.348, "highest_filled_state_shares": {"Si": 0.02, "O": 0.94, "Hf": 0.03, "Sr": 0.0, "Ca": 0.01}, "lowest_empty_state_shares": {"Si": 0.0, "O": 0.39, "Hf": 0.61, "Sr": 0.0, "Ca": 0.0}, "threshold_shift_V": -0.296, "largest_force_left_eV_per_angstrom": 0.074, "dopants": {"Ca": {"effective_coordination_number": 4.25, "oxygen_bond_angstrom": 2.333, "share_of_its_oxygens_on_Si": 0.48, "share_of_its_oxygens_on_Hf": 0.62}, "Sr": {"effective_coordination_number": 6.03, "oxygen_bond_angstrom": 2.586, "share_of_its_oxygens_on_Si": 0.54, "share_of_its_oxygens_on_Hf": 0.54}}, "Si_O_Si_bridges": 43, "oxygens_on_one_Si": 10, "O_O_bonds": 0}, "structure_from_the_learned_potentials": {"cell_angstrom": [10.5, 10.5, 29.0], "elements": "Si Si Si O O Si O Si O O O O O Si O Si O Si O O O Si O O Si O O O O O Si Si Si O Si Si O Si O O O O Si O Si O O O O O Si Si O O O Si Si O O O Si O O Si O O O O O O O O O O Hf O Hf Hf Hf O O Hf O O O O O O Hf Hf O Hf Hf O O Hf Hf O O Hf Hf Hf O O O Hf O Hf O Hf Hf O O O O O Hf O O Hf O O O O O O O O O O Hf O O O O O Hf O O Hf O O O Hf O O Sr O Ca Ca Ca O Sr Ca Ca O Ca O O O", "tags": "0111111110000101010111011111001000110011111001111100000000010000100101112111222211211221122121221212212121112212111211221111212112112221212222211111111111111111", "positions_angstrom": [[6.223, 4.49, 6.676], [6.116, 4.443, 9.726], [9.588, 1.731, 10.983], [3.932, 2.54, 12.757], [8.568, 6.637, 12.451], [1.454, 5.519, 10.99], [2.266, 4.405, 11.764], [9.998, 7.428, 12.469], [0.791, 5.052, 9.581], [4.187, 0.811, 6.025], [7.568, 8.087, 6.127], [6.368, 3.982, 8.203], [7.666, 4.291, 5.928], [4.354, 8.263, 13.73], [9.73, 7.758, 7.608], [4.954, 2.087, 11.641], [4.166, 2.169, 8.219], [6.525, 10.223, 12.434], [9.373, 4.705, 7.862], [9.723, 2.117, 12.554], [4.367, 0.989, 10.562], [2.7, 10.042, 15.449], [4.89, 8.663, 6.48], [10.209, 8.089, 13.919], [7.234, 5.96, 11.831], [5.124, 5.746, 9.603], [6.391, 7.22, 11.262], [6.656, 9.784, 10.864], [3.679, 10.112, 8.318], [10.27, 10.38, 7.335], [7.384, 10.479, 9.592], [9.988, 9.17, 8.349], [6.169, 7.696, 6.936], [6.127, 0.39, 8.5], [5.608, 7.29, 9.844], [3.142, 7.968, 11.076], [9.416, 6.224, 5.578], [9.2, 7.764, 6.073], [9.838, 3.091, 10.139], [2.259, 9.322, 11.288], [5.093, 7.251, 14.71], [10.211, 8.57, 11.308], [0.818, 9.533, 10.576], [8.571, 9.499, 9.026], [10.389, 3.931, 8.875], [4.356, 8.264, 10.079], [8.195, 1.218, 10.281], [7.458, 5.002, 10.501], [2.277, 6.802, 10.437], [5.222, 9.473, 13.097], [9.216, 4.729, 6.232], [3.746, 9.859, 6.698], [6.428, 7.874, 8.559], [5.076, 3.48, 6.07], [2.205, 9.547, 6.158], [0.645, 10.102, 6.002], [0.906, 2.618, 6.333], [0.977, 9.071, 8.969], [0.717, 1.18, 5.53], [2.982, 8.891, 14.361], [3.995, 2.358, 6.599], [5.842, 6.102, 6.637], [2.51, 2.918, 6.207], [4.596, 0.791, 8.981], [5.493, 3.306, 10.687], [0.59, 2.769, 7.953], [10.373, 3.712, 5.656], [0.293, 0.578, 10.712], [10.183, 8.895, 5.307], [6.604, 5.07, 13.008], [6.179, 1.343, 12.454], [3.714, 7.376, 12.491], [9.79, 4.622, 21.871], [5.857, 8.601, 18.223], [8.298, 4.548, 17.261], [2.661, 0.958, 17.922], [1.041, 0.487, 22.164], [6.29, 8.396, 23.261], [2.786, 3.149, 23.263], [6.29, 9.869, 21.871], [4.51, 0.645, 19.961], [9.703, 2.148, 19.461], [6.29, 1.897, 21.678], [1.086, 0.728, 20.009], [3.055, 8.922, 18.604], [4.538, 1.852, 23.636], [1.04, 1.857, 23.636], [4.535, 6.298, 19.855], [6.308, 2.07, 19.59], [9.79, 3.151, 23.263], [2.791, 9.872, 21.877], [9.726, 7.319, 19.542], [6.287, 3.148, 23.262], [9.908, 5.966, 18.021], [1.04, 7.105, 23.637], [9.793, 8.4, 23.265], [4.57, 10.132, 18.134], [2.79, 1.9, 21.678], [1.498, 9.448, 16.387], [4.54, 0.486, 22.163], [4.538, 5.734, 22.156], [8.157, 9.941, 18.148], [6.293, 7.146, 21.674], [2.512, 3.51, 17.856], [8.036, 1.853, 23.634], [1.059, 9.909, 18.401], [4.634, 3.176, 19.41], [2.777, 2.164, 19.547], [8.041, 7.103, 23.63], [1.039, 5.739, 22.16], [6.466, 7.033, 19.456], [1.036, 4.3, 23.689], [7.721, 3.19, 15.933], [1.0, 3.238, 19.904], [2.358, 6.155, 17.87], [4.538, 4.294, 23.684], [0.968, 4.68, 18.484], [1.023, 5.943, 20.087], [9.796, 1.902, 21.679], [2.791, 8.398, 23.263], [6.335, 0.847, 17.934], [9.897, 8.671, 17.904], [0.962, 8.442, 19.821], [7.889, 9.617, 16.233], [8.038, 4.295, 23.685], [8.103, 5.986, 20.079], [9.792, 9.872, 21.876], [6.638, 5.826, 17.772], [2.018, 3.788, 14.865], [6.289, 4.619, 21.871], [2.656, 7.226, 19.556], [7.852, 3.224, 19.093], [4.541, 7.101, 23.63], [2.789, 7.149, 21.676], [9.801, 7.151, 21.677], [10.022, 3.43, 17.796], [8.039, 5.734, 22.158], [8.007, 8.457, 19.556], [2.787, 4.622, 21.874], [8.04, 0.484, 22.163], [4.542, 9.542, 23.688], [8.039, 9.544, 23.689], [1.042, 9.548, 23.693], [2.784, 2.526, 16.074], [8.052, 0.776, 20.005], [0.466, 6.163, 12.144], [4.093, 4.892, 13.438], [7.783, 10.004, 13.354], [7.005, 7.454, 15.815], [6.217, 1.52, 15.656], [9.472, 10.129, 14.571], [2.136, 0.951, 14.849], [0.405, 7.121, 16.005], [1.675, 2.546, 12.895], [4.47, 4.791, 17.806], [8.662, 5.748, 15.674], [8.428, 4.168, 14.011], [4.624, 3.09, 16.034], [9.825, 0.687, 18.067], [4.187, 10.382, 16.13]]}, "structure_after_r2SCAN": {"cell_angstrom": [10.5, 10.5, 29.0], "elements": "Si Si Si O O Si O Si O O O O O Si O Si O Si O O O Si O O Si O O O O O Si Si Si O Si Si O Si O O O O Si O Si O O O O O Si Si O O O Si Si O O O Si O O Si O O O O O O O O O O Hf O Hf Hf Hf O O Hf O O O O O O Hf Hf O Hf Hf O O Hf Hf O O Hf Hf Hf O O O Hf O Hf O Hf Hf O O O O O Hf O O Hf O O O O O O O O O O Hf O O O O O Hf O O Hf O O O Hf O O Sr O Ca Ca Ca O Sr Ca Ca O Ca O O O", "tags": "0111111110000101010111011111001000110011111001111100000000010000100101112111222211211221122121221212212121112212111211221111212112112221212222211111111111111111", "positions_angstrom": [[6.223, 4.49, 6.676], [6.124, 4.409, 9.732], [9.586, 1.708, 10.954], [3.921, 2.483, 12.734], [8.74, 6.513, 12.261], [1.563, 5.543, 10.888], [2.389, 4.388, 11.575], [10.094, 7.402, 12.362], [0.746, 5.093, 9.563], [4.187, 0.811, 6.025], [7.568, 8.087, 6.127], [6.368, 3.982, 8.203], [7.666, 4.291, 5.928], [4.438, 8.14, 13.618], [9.73, 7.758, 7.608], [4.959, 2.032, 11.638], [4.166, 2.169, 8.219], [6.648, 10.179, 12.396], [9.373, 4.705, 7.862], [9.698, 2.146, 12.506], [4.361, 0.957, 10.56], [2.679, 10.062, 15.051], [4.89, 8.663, 6.48], [10.178, 8.087, 13.799], [7.332, 5.936, 11.737], [5.154, 5.733, 9.673], [6.542, 7.237, 11.199], [6.654, 9.795, 10.821], [3.679, 10.112, 8.318], [10.27, 10.38, 7.335], [7.386, 10.483, 9.559], [9.988, 9.17, 8.349], [6.169, 7.696, 6.936], [6.127, 0.39, 8.5], [5.654, 7.287, 9.848], [3.188, 7.947, 10.985], [9.416, 6.224, 5.578], [9.2, 7.764, 6.073], [9.882, 3.075, 10.139], [2.288, 9.278, 11.262], [5.046, 7.078, 14.634], [10.231, 8.541, 11.208], [0.85, 9.527, 10.558], [8.571, 9.499, 9.026], [10.389, 3.931, 8.875], [4.434, 8.302, 10.057], [8.194, 1.23, 10.245], [7.504, 4.93, 10.451], [2.367, 6.802, 10.257], [5.476, 9.285, 13.125], [9.216, 4.729, 6.232], [3.746, 9.859, 6.698], [6.428, 7.874, 8.559], [5.076, 3.48, 6.07], [2.205, 9.547, 6.158], [0.645, 10.102, 6.002], [0.906, 2.618, 6.333], [0.977, 9.071, 8.969], [0.717, 1.18, 5.53], [3.04, 8.831, 14.084], [3.995, 2.358, 6.599], [5.842, 6.102, 6.637], [2.51, 2.918, 6.207], [4.596, 0.791, 8.981], [5.538, 3.256, 10.709], [0.59, 2.769, 7.953], [10.373, 3.712, 5.656], [0.318, 0.572, 10.739], [10.183, 8.895, 5.307], [6.691, 5.146, 12.969], [6.146, 1.272, 12.504], [3.823, 7.288, 12.344], [9.862, 4.532, 21.392], [5.947, 8.637, 17.948], [8.398, 4.452, 16.853], [2.676, 0.922, 17.493], [1.113, 0.397, 21.685], [6.362, 8.305, 22.782], [2.858, 3.058, 22.785], [6.362, 9.779, 21.393], [4.56, 0.579, 19.49], [9.791, 2.017, 18.978], [6.361, 1.806, 21.2], [1.098, 0.649, 19.544], [3.119, 8.845, 18.087], [4.61, 1.762, 23.158], [1.111, 1.767, 23.158], [4.611, 6.22, 19.369], [6.399, 1.998, 19.108], [9.861, 3.06, 22.785], [2.863, 9.782, 21.399], [9.816, 7.209, 19.082], [6.358, 3.057, 22.784], [9.998, 5.848, 17.582], [1.111, 7.015, 23.158], [9.864, 8.309, 22.786], [4.626, 10.093, 17.684], [2.862, 1.809, 21.199], [1.465, 9.45, 15.953], [4.611, 0.395, 21.684], [4.609, 5.643, 21.678], [8.136, 9.782, 17.743], [6.364, 7.055, 21.196], [2.648, 3.457, 17.439], [8.107, 1.762, 23.156], [1.088, 9.821, 17.97], [4.738, 3.111, 18.932], [2.874, 2.115, 19.097], [8.112, 7.012, 23.151], [1.11, 5.648, 21.682], [6.552, 6.947, 18.991], [1.107, 4.209, 23.211], [7.771, 3.081, 15.568], [1.082, 3.15, 19.455], [2.422, 6.087, 17.39], [4.61, 4.203, 23.206], [1.054, 4.568, 18.031], [1.125, 5.85, 19.614], [9.867, 1.811, 21.201], [2.862, 8.307, 22.784], [6.378, 0.803, 17.439], [9.957, 8.562, 17.484], [1.054, 8.349, 19.375], [7.885, 9.35, 15.871], [8.11, 4.204, 23.207], [8.179, 5.874, 19.605], [9.864, 9.782, 21.398], [6.757, 5.776, 17.29], [1.987, 3.775, 14.615], [6.36, 4.529, 21.392], [2.74, 7.153, 19.069], [7.953, 3.135, 18.659], [4.613, 7.01, 23.151], [2.86, 7.058, 21.198], [9.872, 7.061, 21.199], [10.125, 3.3, 17.341], [8.11, 5.644, 21.68], [8.104, 8.335, 19.164], [2.858, 4.531, 21.396], [8.111, 0.393, 21.685], [4.613, 9.452, 23.209], [8.11, 9.454, 23.21], [1.114, 9.457, 23.215], [2.878, 2.464, 15.673], [8.105, 0.675, 19.537], [0.706, 6.237, 12.129], [4.173, 4.839, 13.335], [8.008, 10.107, 13.166], [7.269, 7.221, 15.108], [6.227, 1.519, 15.157], [9.623, 10.116, 14.578], [2.057, 0.929, 14.428], [0.626, 6.94, 15.617], [1.65, 2.551, 12.645], [4.576, 4.785, 17.305], [8.884, 5.551, 15.242], [8.572, 3.951, 13.668], [4.677, 3.16, 15.556], [9.837, 0.569, 17.562], [4.156, 10.502, 15.693]]}, "run_times": ["melt and quench of 2 cells with the learned potential PET-MAD, 64 runs (160 atoms): 1,913 to 5,039 s each on 4 vCPUs (AMD EPYC, Intel Xeon).", "r²SCAN relaxation, 128 runs (160 atoms): 140 to 830 s each on 16 vCPUs (AMD EPYC, Intel Xeon).", "HSE06 single point, 4 runs (160 atoms): 437 to 638 s each on 16 vCPUs (AMD EPYC)."]}